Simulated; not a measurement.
{"material": "amorphous Ga₂O₃ on GaP", "family": "amorphous insulators on silicon, germanium and other cubic channels", "design": {"channel": "GaP", "host": "Ga", "guest": null, "share": 0.1, "nitrogen": 0}, "what": "one periodic stack of amorphous Ga₂O₃ and GaP(001), with two interfaces", "formula": "Ga106O99P40", "method": "A stack is periodic, with two abrupt interfaces on GaP(001), and has no native oxide, interlayer, hydrogen or fixed charge. Both of the channel's faces end in Ga. The insulator has just enough extra anions to take the electrons of the faces' cut bonds. The insulator was melted and quenched between the faces by the learned potential PET-MAD, with every mass set to 25 u, under restraints that keep the channel whole, its back bonds free of anions, the anions apart and the film unpolarised. Then r²SCAN relaxed it for up to about eight steps at one k-point, with the channel's inner planes held, and lined up the two sides by the potentials at their atoms. The insulator's edges are medians over 6 cells of the glass alone, which PET-MAD quenched and r²SCAN relaxed. They are from PBE0 with 1/ε∞ of exact exchange, in one snapshot of PET-MAD's zero-point and 300 K vibrations. The channel's edges are HSE06's at r²SCAN's lattice, with the valence edge raised as spin–orbit coupling raises r²SCAN's. The code is our DFT code, but for the channel's lattice and spin–orbit shift and the glass's ε∞, which are VASP's.", "check_against_measurements": {"summary": "This method failed its check, against internal photoemission from one group on 12 channels and photoemission from seven groups on silicon. Between channels, a change in the insulator's conduction edge over the channel's valence edge was 0.68 eV off (root mean square), where 0.5 was allowed and predicting no change gives 0.70. A change of insulator was 0.69 eV off for electrons, against 0.64, and 0.87 for holes, against 0.92. Without silica, both were about twice as far off as predicting no change. Against internal photoemission, the conduction edges of insulators other than silica lay 0.5 eV too low on silicon, on average, and 0.5 eV too high on germanium. Barriers for holes were 0.7 eV too high on average, and Al₂O₃'s and HfO₂'s on silicon 0.9 to 2.3 eV too high. Nine of the alloy channels weren't compared, SiGe among them. The channel's gap, which the barrier for electrons subtracts, is unchecked, as are the density, the permittivity and the bonds.", "properties": {}}, "caveats": ["The potential feels no long-range field, and it sets where the ions near the interface end up, and so the interface's dipole. Melting eight pairs again in r²SCAN moved their mean barriers by up to 0.7 eV, and the standard errors leave that out.", "A stack has a gap if r²SCAN gives it over 0.3 eV at its one k-point. The others are averaged in, and the mean is unsound if they are the majority.", "By our own rule, a cell is partly crystallised if its cations' strongest Bragg peak is over half a perfect crystal's. Glassy ones have 0.15 to 0.4 of it, and some lie between.", "The hybrid's gaps of these glasses can miss those of real films by about 2 eV either way. Silica's is 9.9 eV against a measured 8.9 (Afanas'ev and Stesmans, 2000)."], "this_stack": {"electron_barrier_ev": -0.962, "hole_barrier_ev": 3.411, "r2scan_gap_at_one_k_point_ev": 0.773}, "mean_of_all_stacks": {"electron_barrier_ev": -0.652, "hole_barrier_ev": 3.101, "percent_with_a_gap": 100.0}, "partly_crystallised": false, "strongest_bragg_peak_of_the_cations": 0.31, "mean_atom_of_the_channel_faces": {"bonds_to_insulator_anions": 2.062, "bonds_to_insulator_cations": 0.25, "bonds_along_the_face": 0.0, "share_with_under_four_bonds": 0.0}, "largest_force_left_ev_angstrom": 0.037, "quench_ps": 13.8, "structure_from_learned_potential": {"lattice_angstrom": [[10.9, 0.0, 0.0], [0.0, 10.9, 0.0], [0.0, 0.0, 33.047]], "sites_fractional": [["Ga", 0.0355, 0.0507, 0.4224], ["Ga", 0.2632, 0.2369, 0.4102], ["Ga", 0.0359, 0.5326, 0.4133], ["Ga", 0.2545, 0.7446, 0.4054], ["Ga", 0.4929, 0.078, 0.4203], ["Ga", 0.7606, 0.2376, 0.4233], ["Ga", 0.5173, 0.5315, 0.4079], ["Ga", 0.7352, 0.7464, 0.4099], ["P", 0.1382, 0.3817, 0.3737], ["P", 0.3764, 0.123, 0.3644], ["P", 0.1228, 0.8871, 0.3765], ["P", 0.385, 0.6325, 0.3641], ["P", 0.635, 0.3735, 0.3772], ["P", 0.886, 0.1307, 0.3765], ["P", 0.613, 0.8848, 0.3739], ["P", 0.8803, 0.6264, 0.3726], ["Ga", 0.005, 0.2562, 0.3327], ["Ga", 0.2464, 0.9934, 0.3293], ["Ga", 0.9995, 0.7557, 0.3319], ["Ga", 0.2539, 0.5007, 0.329], ["Ga", 0.5082, 0.2571, 0.3303], ["Ga", 0.7512, 0.998, 0.3343], ["Ga", 0.511, 0.7631, 0.3281], ["Ga", 0.7555, 0.4986, 0.332], ["P", 0.125, 0.125, 0.2886], ["P", 0.375, 0.375, 0.2886], ["P", 0.125, 0.625, 0.2886], ["P", 0.375, 0.875, 0.2886], ["P", 0.625, 0.125, 0.2886], ["P", 0.875, 0.375, 0.2886], ["P", 0.625, 0.625, 0.2886], ["P", 0.875, 0.875, 0.2886], ["Ga", 0.0, 0.0, 0.2474], ["Ga", 0.25, 0.25, 0.2474], ["Ga", 0.0, 0.5, 0.2474], ["Ga", 0.25, 0.75, 0.2474], ["Ga", 0.5, 0.0, 0.2474], ["Ga", 0.75, 0.25, 0.2474], ["Ga", 0.5, 0.5, 0.2474], ["Ga", 0.75, 0.75, 0.2474], ["P", 0.125, 0.375, 0.2061], ["P", 0.375, 0.125, 0.2061], ["P", 0.125, 0.875, 0.2061], ["P", 0.375, 0.625, 0.2061], ["P", 0.625, 0.375, 0.2061], ["P", 0.875, 0.125, 0.2061], ["P", 0.625, 0.875, 0.2061], ["P", 0.875, 0.625, 0.2061], ["Ga", 0.0, 0.25, 0.1649], ["Ga", 0.25, 0.0, 0.1649], ["Ga", 0.0, 0.75, 0.1649], ["Ga", 0.25, 0.5, 0.1649], ["Ga", 0.5, 0.25, 0.1649], ["Ga", 0.75, 0.0, 0.1649], ["Ga", 0.5, 0.75, 0.1649], ["Ga", 0.75, 0.5, 0.1649], ["P", 0.125, 0.125, 0.1237], ["P", 0.375, 0.375, 0.1237], ["P", 0.125, 0.625, 0.1237], ["P", 0.375, 0.875, 0.1237], ["P", 0.625, 0.125, 0.1237], ["P", 0.875, 0.375, 0.1237], ["P", 0.625, 0.625, 0.1237], ["P", 0.875, 0.875, 0.1237], ["Ga", 0.0098, 0.9931, 0.082], ["Ga", 0.2498, 0.2472, 0.0808], ["Ga", 0.0057, 0.4927, 0.0829], ["Ga", 0.2519, 0.748, 0.0825], ["Ga", 0.5078, 0.9998, 0.0812], ["Ga", 0.7563, 0.2386, 0.0811], ["Ga", 0.4978, 0.5025, 0.0839], ["Ga", 0.7533, 0.746, 0.0827], ["P", 0.1213, 0.3691, 0.0391], ["P", 0.3807, 0.1233, 0.0397], ["P", 0.1364, 0.8706, 0.0387], ["P", 0.3748, 0.6239, 0.0406], ["P", 0.625, 0.3775, 0.0461], ["P", 0.8868, 0.1053, 0.0396], ["P", 0.6408, 0.8729, 0.0399], ["P", 0.8811, 0.6186, 0.0424], ["Ga", 0.9852, 0.2479, 0.9966], ["Ga", 0.2829, 0.9782, 0.9969], ["Ga", 0.0156, 0.7311, 0.0015], ["Ga", 0.2437, 0.5017, 0.9996], ["Ga", 0.484, 0.2808, 0.0045], ["Ga", 0.7938, 0.9578, 0.9939], ["Ga", 0.4974, 0.7603, 0.0041], ["Ga", 0.767, 0.4805, 0.005], ["O", 0.4062, 0.4798, 0.4484], ["O", 0.584, 0.2728, 0.824], ["O", 0.5555, 0.7647, 0.6725], ["O", 0.5555, 0.267, 0.9524], ["Ga", 0.6409, 0.8015, 0.8571], ["Ga", 0.8801, 0.9318, 0.8357], ["O", 0.3832, 0.2972, 0.5251], ["O", 0.8801, 0.9214, 0.8919], ["O", 0.1088, 0.2873, 0.5236], ["O", 0.8443, 0.7715, 0.5808], ["O", 0.6031, 0.1796, 0.5221], ["O", 0.8929, 0.2067, 0.5508], ["Ga", 0.089, 0.7087, 0.8377], ["Ga", 0.156, 0.9945, 0.8173], ["O", 0.0464, 0.226, 0.9473], ["Ga", 0.5594, 0.9312, 0.6909], ["Ga", 0.1383, 0.5974, 0.6067], ["O", 0.1226, 0.6157, 0.9759], ["O", 0.6357, 0.9232, 0.6004], ["O", 0.2794, 0.3833, 0.6684], ["O", 0.6237, 0.6342, 0.4391], ["Ga", 0.4611, 0.9501, 0.6024], ["Ga", 0.194, 0.2107, 0.758], ["O", 0.8024, 0.0847, 0.8449], ["Ga", 0.6312, 0.0406, 0.4913], ["O", 0.7474, 0.6746, 0.5166], ["O", 0.7374, 0.302, 0.7259], ["O", 0.9587, 0.4696, 0.9198], ["O", 0.4756, 0.9946, 0.4702], ["Ga", 0.8963, 0.3549, 0.577], ["O", 0.7359, 0.6905, 0.8918], ["O", 0.4105, 0.8817, 0.9752], ["O", 0.2198, 0.6692, 0.6489], ["O", 0.391, 0.7929, 0.6064], ["O", 0.9556, 0.4832, 0.4581], ["Ga", 0.6168, 0.5971, 0.9207], ["Ga", 0.3675, 0.4378, 0.6263], ["O", 0.7812, 0.6834, 0.6622], ["O", 0.8578, 0.2871, 0.7946], ["O", 0.8932, 0.8119, 0.969], ["O", 0.3375, 0.2347, 0.8994], ["O", 0.2606, 0.6958, 0.846], ["Ga", 0.4861, 0.2045, 0.5637], ["Ga", 0.013, 0.2575, 0.8112], ["Ga", 0.721, 0.3088, 0.9449], ["O", 0.6985, 0.4857, 0.9534], ["O", 0.7544, 0.8417, 0.8153], ["Ga", 0.7196, 0.1928, 0.8099], ["O", 0.8064, 0.245, 0.9028], ["O", 0.6514, 0.1112, 0.4394], ["O", 0.1693, 0.6241, 0.4339], ["Ga", 0.7612, 0.0492, 0.9015], ["O", 0.3479, 0.4245, 0.8385], ["Ga", 0.878, 0.8919, 0.4841], ["O", 0.703, 0.0755, 0.7679], ["O", 0.6303, 0.1805, 0.6054], ["O", 0.542, 0.3245, 0.6748], ["O", 0.9839, 0.0283, 0.4783], ["O", 0.0372, 0.8733, 0.8244], ["Ga", 0.152, 0.7795, 0.6876], ["Ga", 0.2654, 0.0561, 0.6742], ["O", 0.5627, 0.7218, 0.9543], ["O", 0.2936, 0.1747, 0.7149], ["Ga", 0.6884, 0.8106, 0.5544], ["O", 0.936, 0.3384, 0.6334], ["Ga", 0.6131, 0.4139, 0.717], ["O", 0.0718, 0.9914, 0.5568], ["O", 0.0287, 0.723, 0.7183], ["O", 0.075, 0.3341, 0.7623], ["Ga", 0.7497, 0.1331, 0.7175], ["Ga", 0.39, 0.3122, 0.7004], ["O", 0.2504, 0.5132, 0.9124], ["Ga", 0.0159, 0.1364, 0.5209], ["O", 0.9854, 0.7787, 0.5059], ["O", 0.9824, 0.5838, 0.6317], ["O", 0.2009, 0.9402, 0.7089], ["O", 0.6607, 0.5624, 0.7337], ["O", 0.028, 0.7002, 0.8922], ["O", 0.1998, 0.5045, 0.5058], ["O", 0.4476, 0.6054, 0.5161], ["O", 0.4815, 0.719, 0.8785], ["O", 0.6229, 0.9292, 0.8958], ["Ga", 0.9766, 0.1869, 0.6554], ["O", 0.075, 0.3105, 0.8586], ["Ga", 0.6853, 0.7049, 0.7097], ["Ga", 0.3318, 0.8825, 0.743], ["Ga", 0.2495, 0.3806, 0.5401], ["O", 0.7459, 0.0649, 0.956], ["O", 0.8331, 0.3299, 0.9887], ["Ga", 0.3576, 0.5669, 0.8725], ["O", 0.4657, 0.3739, 0.7474], ["O", 0.9224, 0.1756, 0.7081], ["O", 0.1878, 0.0941, 0.86], ["Ga", 0.4463, 0.7123, 0.5598], ["Ga", 0.6314, 0.9151, 0.7765], ["O", 0.0768, 0.7033, 0.5701], ["O", 0.7468, 0.9426, 0.5168], ["O", 0.8347, 0.8551, 0.4346], ["O", 0.9279, 0.4789, 0.7161], ["Ga", 0.3753, 0.8275, 0.8413], ["O", 0.524, 0.841, 0.5317], ["Ga", 0.093, 0.5626, 0.921], ["O", 0.0339, 0.8509, 0.6444], ["O", 0.1588, 0.1472, 0.4405], ["O", 0.3651, 0.3887, 0.9795], ["O", 0.3935, 0.0728, 0.5747], ["Ga", 0.907, 0.3247, 0.74], ["O", 0.605, 0.6721, 0.5817], ["O", 0.6999, 0.8553, 0.7296], ["Ga", 0.0118, 0.5942, 0.7494], ["O", 0.2809, 0.8156, 0.5278], ["O", 0.7311, 0.3809, 0.569], ["Ga", 0.8788, 0.4876, 0.6614], ["Ga", 0.7263, 0.3005, 0.5173], ["Ga", 0.7227, 0.053, 0.6204], ["O", 0.6808, 0.0457, 0.6767], ["O", 0.0284, 0.595, 0.8026], ["Ga", 0.2755, 0.066, 0.9059], ["Ga", 0.3068, 0.5979, 0.4738], ["Ga", 0.8796, 0.7664, 0.9131], ["O", 0.4186, 0.9921, 0.6581], ["O", 0.3212, 0.7418, 0.7119], ["Ga", 0.4641, 0.3447, 0.4782], ["O", 0.0786, 0.1111, 0.7861], ["O", 0.2835, 0.9027, 0.797], ["Ga", 0.0403, 0.4323, 0.4996], ["Ga", 0.4466, 0.3335, 0.8015], ["O", 0.4956, 0.4905, 0.9016], ["O", 0.3645, 0.9279, 0.8888], ["O", 0.6146, 0.4153, 0.4922], ["O", 0.3043, 0.2293, 0.8003], ["Ga", 0.9112, 0.6609, 0.5408], ["O", 0.8916, 0.0668, 0.6255], ["O", 0.1266, 0.1045, 0.643], ["Ga", 0.631, 0.6258, 0.6328], ["O", 0.8228, 0.2648, 0.4738], ["O", 0.4158, 0.2326, 0.4405], ["O", 0.3562, 0.754, 0.4522], ["Ga", 0.2478, 0.2775, 0.8532], ["O", 0.2402, 0.4701, 0.5888], ["Ga", 0.422, 0.3575, 0.9263], ["Ga", 0.1196, 0.8325, 0.5364], ["Ga", 0.617, 0.5872, 0.4943], ["Ga", 0.9123, 0.7414, 0.6305], ["Ga", 0.3877, 0.7104, 0.6592], ["Ga", 0.4857, 0.8538, 0.9223], ["Ga", 0.9706, 0.3092, 0.9076], ["Ga", 0.4011, 0.8627, 0.4921], ["O", 0.4838, 0.9546, 0.7406], ["O", 0.7132, 0.4706, 0.646], ["O", 0.4773, 0.3551, 0.5944], ["O", 0.4678, 0.5655, 0.6444], ["O", 0.2108, 0.0395, 0.9539], ["O", 0.5267, 0.8443, 0.8151], ["Ga", 0.0388, 0.9858, 0.6109], ["O", 0.9583, 0.4903, 0.5471], ["Ga", 0.6296, 0.3424, 0.6196]]}, "structure_after_r2scan": {"lattice_angstrom": [[10.9, 0.0, 0.0], [0.0, 10.9, 0.0], [0.0, 0.0, 33.047]], "sites_fractional": [["Ga", 0.0222, 0.0507, 0.4218], ["Ga", 0.2519, 0.2362, 0.4088], ["Ga", 0.0241, 0.5322, 0.4108], ["Ga", 0.2428, 0.7466, 0.4038], ["Ga", 0.4809, 0.0835, 0.4202], ["Ga", 0.75, 0.2425, 0.4256], ["Ga", 0.5042, 0.5333, 0.4081], ["Ga", 0.7244, 0.7482, 0.41], ["P", 0.132, 0.382, 0.3731], ["P", 0.3702, 0.1252, 0.3634], ["P", 0.114, 0.8896, 0.3756], ["P", 0.3775, 0.6354, 0.3636], ["P", 0.6274, 0.3766, 0.3783], ["P", 0.8755, 0.1353, 0.3773], ["P", 0.6054, 0.8872, 0.3738], ["P", 0.8714, 0.63, 0.3721], ["Ga", 0.0015, 0.2543, 0.3326], ["Ga", 0.2434, 0.9915, 0.3289], ["Ga", 0.9969, 0.7545, 0.3314], ["Ga", 0.2514, 0.4991, 0.3287], ["Ga", 0.5069, 0.2569, 0.3304], ["Ga", 0.7475, 0.9973, 0.3343], ["Ga", 0.509, 0.7619, 0.3279], ["Ga", 0.7514, 0.4978, 0.3319], ["P", 0.125, 0.125, 0.2886], ["P", 0.375, 0.375, 0.2886], ["P", 0.125, 0.625, 0.2886], ["P", 0.375, 0.875, 0.2886], ["P", 0.625, 0.125, 0.2886], ["P", 0.875, 0.375, 0.2886], ["P", 0.625, 0.625, 0.2886], ["P", 0.875, 0.875, 0.2886], ["Ga", 0.0, 0.0, 0.2474], ["Ga", 0.25, 0.25, 0.2474], ["Ga", 0.0, 0.5, 0.2474], ["Ga", 0.25, 0.75, 0.2474], ["Ga", 0.5, 0.0, 0.2474], ["Ga", 0.75, 0.25, 0.2474], ["Ga", 0.5, 0.5, 0.2474], ["Ga", 0.75, 0.75, 0.2474], ["P", 0.125, 0.375, 0.2061], ["P", 0.375, 0.125, 0.2061], ["P", 0.125, 0.875, 0.2061], ["P", 0.375, 0.625, 0.2061], ["P", 0.625, 0.375, 0.2061], ["P", 0.875, 0.125, 0.2061], ["P", 0.625, 0.875, 0.2061], ["P", 0.875, 0.625, 0.2061], ["Ga", 0.0, 0.25, 0.1649], ["Ga", 0.25, 0.0, 0.1649], ["Ga", 0.0, 0.75, 0.1649], ["Ga", 0.25, 0.5, 0.1649], ["Ga", 0.5, 0.25, 0.1649], ["Ga", 0.75, 0.0, 0.1649], ["Ga", 0.5, 0.75, 0.1649], ["Ga", 0.75, 0.5, 0.1649], ["P", 0.125, 0.125, 0.1237], ["P", 0.375, 0.375, 0.1237], ["P", 0.125, 0.625, 0.1237], ["P", 0.375, 0.875, 0.1237], ["P", 0.625, 0.125, 0.1237], ["P", 0.875, 0.375, 0.1237], ["P", 0.625, 0.625, 0.1237], ["P", 0.875, 0.875, 0.1237], ["Ga", 0.0067, 0.9943, 0.0818], ["Ga", 0.2472, 0.2496, 0.0817], ["Ga", 0.0023, 0.4945, 0.0827], ["Ga", 0.2479, 0.7522, 0.0819], ["Ga", 0.5062, 0.0006, 0.0821], ["Ga", 0.7519, 0.2414, 0.081], ["Ga", 0.4957, 0.5038, 0.0839], ["Ga", 0.7515, 0.7471, 0.0823], ["P", 0.113, 0.3659, 0.0384], ["P", 0.3783, 0.1257, 0.0416], ["P", 0.1316, 0.8747, 0.036], ["P", 0.3691, 0.6245, 0.0405], ["P", 0.6172, 0.3766, 0.0445], ["P", 0.8795, 0.1053, 0.0394], ["P", 0.6329, 0.8719, 0.0393], ["P", 0.8775, 0.6178, 0.0406], ["Ga", 0.9755, 0.2448, 0.9957], ["Ga", 0.2772, 0.9934, 0.9965], ["Ga", 0.0103, 0.7315, 0.9992], ["Ga", 0.2346, 0.5021, 0.0014], ["Ga", 0.4693, 0.2817, 0.0032], ["Ga", 0.782, 0.9605, 0.9943], ["Ga", 0.4851, 0.7638, 0.0032], ["Ga", 0.7601, 0.4788, 0.0036], ["O", 0.3851, 0.4855, 0.4476], ["O", 0.5575, 0.2758, 0.8242], ["O", 0.5178, 0.773, 0.6733], ["O", 0.5387, 0.2648, 0.95], ["Ga", 0.6139, 0.804, 0.8572], ["Ga", 0.8508, 0.9279, 0.8347], ["O", 0.3554, 0.3045, 0.5249], ["O", 0.855, 0.9173, 0.8905], ["O", 0.085, 0.2914, 0.5204], ["O", 0.8166, 0.7767, 0.5819], ["O", 0.5744, 0.1871, 0.5218], ["O", 0.892, 0.198, 0.5598], ["Ga", 0.0649, 0.7119, 0.8373], ["Ga", 0.1202, 0.9958, 0.8212], ["O", 0.0262, 0.2111, 0.9453], ["Ga", 0.5211, 0.9392, 0.6917], ["Ga", 0.1063, 0.5973, 0.6079], ["O", 0.1219, 0.6158, 0.9718], ["O", 0.6021, 0.9282, 0.6013], ["O", 0.2531, 0.3744, 0.6667], ["O", 0.6086, 0.638, 0.4392], ["Ga", 0.4273, 0.9559, 0.603], ["Ga", 0.1704, 0.2192, 0.7622], ["O", 0.7761, 0.0813, 0.8441], ["Ga", 0.6103, 0.0472, 0.492], ["O", 0.7204, 0.68, 0.5179], ["O", 0.7067, 0.3072, 0.7272], ["O", 0.941, 0.4635, 0.9239], ["O", 0.4594, 0.9964, 0.4692], ["Ga", 0.8743, 0.3546, 0.5768], ["O", 0.7116, 0.6905, 0.8904], ["O", 0.3914, 0.8819, 0.9746], ["O", 0.1872, 0.6705, 0.6497], ["O", 0.3569, 0.7988, 0.6066], ["O", 0.9372, 0.4732, 0.453], ["Ga", 0.5997, 0.5976, 0.9225], ["Ga", 0.3398, 0.4395, 0.626], ["O", 0.7436, 0.6934, 0.6622], ["O", 0.8314, 0.2854, 0.7958], ["O", 0.8821, 0.8098, 0.9676], ["O", 0.3128, 0.2583, 0.8921], ["O", 0.2346, 0.7141, 0.8462], ["Ga", 0.4572, 0.2105, 0.5633], ["Ga", 0.9877, 0.2576, 0.8129], ["Ga", 0.7055, 0.3042, 0.9454], ["O", 0.683, 0.4833, 0.9525], ["O", 0.7235, 0.8411, 0.814], ["Ga", 0.6932, 0.1941, 0.8118], ["O", 0.7863, 0.2432, 0.9013], ["O", 0.6386, 0.116, 0.4404], ["O", 0.1536, 0.6268, 0.4318], ["Ga", 0.7419, 0.049, 0.9015], ["O", 0.3417, 0.4631, 0.8314], ["Ga", 0.857, 0.9001, 0.4849], ["O", 0.6687, 0.0809, 0.7687], ["O", 0.6028, 0.185, 0.6049], ["O", 0.5139, 0.3291, 0.6744], ["O", 0.9649, 0.0351, 0.4787], ["O", 0.004, 0.8686, 0.8202], ["Ga", 0.1179, 0.785, 0.6876], ["Ga", 0.2285, 0.0635, 0.6759], ["O", 0.5462, 0.7284, 0.9526], ["O", 0.2628, 0.1776, 0.7175], ["Ga", 0.6607, 0.8157, 0.5555], ["O", 0.9033, 0.3391, 0.6347], ["Ga", 0.5823, 0.417, 0.7178], ["O", 0.0494, 0.9895, 0.5579], ["O", 0.9917, 0.7192, 0.7151], ["O", 0.0443, 0.3369, 0.7629], ["Ga", 0.7164, 0.1381, 0.7187], ["Ga", 0.3626, 0.3104, 0.7007], ["O", 0.2103, 0.5009, 0.8947], ["Ga", 0.9966, 0.139, 0.5221], ["O", 0.9597, 0.7829, 0.5069], ["O", 0.9475, 0.5855, 0.6314], ["O", 0.1642, 0.9451, 0.7094], ["O", 0.6234, 0.569, 0.7322], ["O", 0.0013, 0.6945, 0.8905], ["O", 0.1732, 0.5102, 0.5046], ["O", 0.4221, 0.613, 0.5158], ["O", 0.4518, 0.7315, 0.878], ["O", 0.6007, 0.9341, 0.8949], ["Ga", 0.9425, 0.1869, 0.6563], ["O", 0.0487, 0.3211, 0.8588], ["Ga", 0.6492, 0.7131, 0.7098], ["Ga", 0.2951, 0.8895, 0.7441], ["Ga", 0.2197, 0.3867, 0.5394], ["O", 0.7298, 0.0651, 0.9558], ["O", 0.8222, 0.3266, 0.9868], ["Ga", 0.3453, 0.589, 0.8704], ["O", 0.4372, 0.3727, 0.7473], ["O", 0.8879, 0.1781, 0.7088], ["O", 0.1251, 0.0708, 0.8686], ["Ga", 0.415, 0.7202, 0.5597], ["Ga", 0.5994, 0.9213, 0.7772], ["O", 0.0506, 0.7011, 0.5698], ["O", 0.7231, 0.9466, 0.5175], ["O", 0.8206, 0.8593, 0.4351], ["O", 0.896, 0.4796, 0.7167], ["Ga", 0.3464, 0.8483, 0.8423], ["O", 0.4974, 0.848, 0.5325], ["Ga", 0.0709, 0.5607, 0.9199], ["O", 0.0049, 0.852, 0.644], ["O", 0.1498, 0.1419, 0.4384], ["O", 0.3515, 0.3921, 0.9773], ["O", 0.3647, 0.0786, 0.5741], ["Ga", 0.8777, 0.3256, 0.7417], ["O", 0.5731, 0.6785, 0.5823], ["O", 0.6642, 0.8632, 0.7295], ["Ga", 0.9827, 0.5957, 0.7488], ["O", 0.2569, 0.8183, 0.5269], ["O", 0.7091, 0.3799, 0.5689], ["Ga", 0.8492, 0.4858, 0.662], ["Ga", 0.6927, 0.3125, 0.5169], ["Ga", 0.6891, 0.0558, 0.6223], ["O", 0.6411, 0.0555, 0.6778], ["O", 0.0118, 0.5968, 0.801], ["Ga", 0.2501, 0.091, 0.9033], ["Ga", 0.2834, 0.602, 0.4729], ["Ga", 0.8566, 0.7645, 0.913], ["O", 0.3811, 0.0008, 0.6582], ["O", 0.285, 0.7492, 0.7123], ["Ga", 0.4371, 0.3509, 0.4781], ["O", 0.055, 0.1152, 0.7879], ["O", 0.2536, 0.9191, 0.7977], ["Ga", 0.0132, 0.4357, 0.4977], ["Ga", 0.4213, 0.3395, 0.8023], ["O", 0.4683, 0.5022, 0.9033], ["O", 0.3442, 0.9481, 0.8886], ["O", 0.5871, 0.4242, 0.4919], ["O", 0.2675, 0.2579, 0.8057], ["Ga", 0.8842, 0.6655, 0.5418], ["O", 0.8572, 0.0612, 0.6292], ["O", 0.0929, 0.1082, 0.6433], ["Ga", 0.5987, 0.6297, 0.6331], ["O", 0.8031, 0.268, 0.4786], ["O", 0.4018, 0.2367, 0.4401], ["O", 0.3372, 0.7582, 0.4518], ["Ga", 0.2203, 0.3567, 0.8568], ["O", 0.2093, 0.4713, 0.5892], ["Ga", 0.4096, 0.356, 0.925], ["Ga", 0.0958, 0.8321, 0.5375], ["Ga", 0.5902, 0.5964, 0.4944], ["Ga", 0.8792, 0.7446, 0.6323], ["Ga", 0.3539, 0.7149, 0.6597], ["Ga", 0.4629, 0.8673, 0.9226], ["Ga", 0.9501, 0.3048, 0.9084], ["Ga", 0.379, 0.868, 0.4915], ["O", 0.4472, 0.9608, 0.7411], ["O", 0.6846, 0.476, 0.6452], ["O", 0.4525, 0.3621, 0.5937], ["O", 0.435, 0.5707, 0.6443], ["O", 0.2542, 0.0994, 0.9567], ["O", 0.497, 0.8534, 0.8154], ["Ga", 0.0047, 0.9889, 0.6109], ["O", 0.9289, 0.4916, 0.5451], ["Ga", 0.603, 0.3455, 0.6198]]}, "definitions": "The barrier for holes is the channel's valence edge less the insulator's, and that for electrons is the insulator's conduction edge less the channel's. By our own rule, the glass's valence edge passes over one filled level for every 20 anions, which in oxides usually puts it 0.2 to 0.7 eV under the highest, and with nitrogen can put it further. Its conduction edge passes over up to as many empty levels that are spread over fewer than ten atoms.", "run_times": ["r²SCAN and HSE06 on the channel's crystal in our DFT code (8 atoms): 15 s on 16 vCPUs (AMD EPYC).", "melt, quench and vibrations of the glass with PET-MAD, 6 runs (125 atoms): 2,142 to 2,286 s each on 4 vCPUs (AMD EPYC).", "r²SCAN relaxation of the glass in our DFT code, 6 runs (125 atoms): 135 to 645 s each on 16 vCPUs (AMD EPYC, Intel Xeon).", "levels of the glass in our DFT code, once with HSE06 and twice with dielectric-dependent PBE0, 6 runs (125 atoms): 434 to 827 s each on 16 vCPUs (AMD EPYC).", "melt and quench of the insulator on the channel with PET-MAD, 10 runs (245 atoms): 880 to 1,503 s each on 16 vCPUs (AMD EPYC, Intel Xeon).", "r²SCAN relaxation of the stack in our DFT code, 10 runs (245 atoms): 191 to 496 s each on 16 vCPUs (AMD EPYC, Intel Xeon)."]}